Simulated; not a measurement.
{"compound": "Zr(C8H11)2Cl2", "formula": "C16H22Cl2Zr", "g_per_mol": 376.5, "ligands_with_charges_guessed_from_their_bond_lengths": {"C8H11": "Cc1c[c-](C)cc1C, bound by 5 C", "Cl": "[Cl-], bound by 1 Cl"}, "crystal": "The start is a measured structure (Marsh, 2004, doi:10.1107/S0108768104003878; COD 2102347). As it's used here, it's in C2/c and is made of molecules, with 2 C16H22Cl2Zr in a primitive cell.", "method": "Plane-wave PAW DFT in VASP 6.6.1, at 520 eV, without spin–orbit coupling. rev-vdW-DF2 relaxed the crystal, with its cell and in its starting symmetry unless a mode at Γ proved clearly unstable, and the free molecule. r²SCAN-D4, r²SCAN+rVV10 and, in all but the dearest crystals, PBE0-D4 are single points on those structures. The compound is taken to stay this crystal and to evaporate whole: melting, other crystal forms, the loss of a ligand and decomposition weren't calculated, so a value doesn't show that it can be sublimed. Each molecule is in a cube that keeps it over 9 Å from its images, with a dipole correction. The crystal's k-mesh is 3×2×2 for its energies, in a primitive cell of 6.6×9.1×14.2 Å. PBE0's exact exchange is cut off at 7 Å in both phases. No larger or smaller molecule was tried in the vapour. Its vibrations weren't calculated, so it has no vapour pressure, and the crystal's stability is untested.", "known_errors": ["In a check against measurements, rev-vdW-DF2 met our marks for enthalpies and temperatures, but missed our mark for changes between like compounds. They're mostly halides, carbonyls, cyclopentadienyls and β-diketonates, with no amide or alkoxide. Some vibrations, single points and gases' shapes were redone after its first scores.", "On 69 measured crystals the enthalpy's mean error was 13% in rev-vdW-DF2, 13% in r²SCAN-D4, 19% in r²SCAN+rVV10 and 11% in PBE0-D4, with biases of +8%, +3%, +17% and +3%. Part of that is the measurements', as two of one compound differ by 13% on average, in the 39 that have several. In rev-vdW-DF2 the change between 92 like pairs was off by 14 kJ/mol (81% of its mean size), with the right sign in 40 of the 53 changes of 10 kJ/mol or more.", "On 29, the kelvins at which a measured pressure is reached were off by 8%, 12%, 8% and 12%, in that order of methods, and the pressures by a mean 1.0, 1.6, 1.0 and 1.7 powers of ten. For the 16 metal-organics, hypothetical packings included, log10 of the calculated pressure over the measured one averaged +1.2, +1.9, +0.1 and +2.4, and 9 M(acac)3's entropies of sublimation were 12 to 20% too high, which r²SCAN+rVV10's high enthalpies offset.", "Hypothetical packings were off by 24% in 25 enthalpies and 15% in 6 temperatures, in rev-vdW-DF2. The worst temperature, ZrBr4's, was off by -44%.", "A second DFT program, our DFT code, repeated 44 early crystals' static energies on the same structures. It differed by a mean 1.5% in r²SCAN+rVV10, but was always lower in rev-vdW-DF2: by 4 to 7% for compounds with carbon, and by up to 18% for halides.", "In small crystals, 680 eV (six tested) or finer grids (five) moved the static energies by 0.6% at most. Another 3 Å on the least vacuum and the mesh's least repeat (eleven) moved them by up to 0.3%, or 2% in SbI3. A larger cell for the vibrations moved six crystals' entropies by up to 1.6%, and their lowest optical modes by up to 7%, but in 39 whose first cell had forces of over 0.04 eV/Å it moved the entropy by up to 6%, and in 17 of those a low mode by 10 to 58%. ", "For a random 30 early molecules of over 35 atoms, a longer search of the gas's shapes, from another seed, gained at most 0.6 kJ/mol (0.3% of the static energy). "], "spin": {"net_unpaired_electrons": "0", "about": "No other spin of the crystal's own molecule was calculated."}, "sublimation": [{"change": "Zr(C8H11)2Cl2, crystal → Zr(C8H11)2Cl2, gas", "static_energy_kJ_per_mol": {"rev-vdW-DF2": 138.2, "r²SCAN-D4": 119.0, "r²SCAN+rVV10": 142.2, "PBE0-D4": 115.9, "range": "26.3 kJ/mol, 20% of their mean size"}, "enthalpy_at_298_K_kJ_per_mol_guessed_as_2RT_less": {"rev-vdW-DF2": 133.2, "r²SCAN-D4": 114.1, "r²SCAN+rVV10": 137.2, "PBE0-D4": 111.0, "range": "26.2 kJ/mol, 21% of their mean size"}}], "parts_of_the_first_static_energy_kJ_per_mol": {"parting_the_rigid_molecules_in_rev-vdW-DF2": 148.3, "their_relaxing_in_the_gas_in_rev-vdW-DF2": -10.1, "the_D4_term_of_r²SCAN-D4": 71.1, "the_D4_term_of_PBE0-D4": 118.2}, "in_rev-vdW-DF2": {"mean_bonds_Å": {"measured": {"Zr–Cl": 2.447, "Zr–C": 2.526}, "relaxed_crystal": {"Zr–Cl": 2.456, "Zr–C": 2.535}, "gas": {"Zr–Cl": 2.436, "Zr–C": 2.541}}, "crystal": {"density_g_per_cm3": 1.62, "short_contacts_between_molecules_Å": {"C···H": 2.6, "Cl···H": 2.69, "C···C": 3.53}, "space_group": "C2/c", "hall_symbol": "-C 2yc", "cell_Å_and_degrees": [16.931, 6.636, 15.803, 90.0, 119.587, 90.0], "fractional_sites": "Zr 0.5000 0.6854 0.7500; Cl 0.6259 0.9266 0.8288; C 0.1922 0.9532 0.7591; C 0.9105 0.3293 0.4963; C 0.3437 0.4126 0.5369; C 0.5643 0.6907 0.6348; C 0.5171 0.3882 0.6633; C 0.5953 0.5102 0.6910; C 0.4689 0.6799 0.5726; C 0.4388 0.4921 0.5913; H 0.2292 0.0728 0.8126; H 0.1962 0.8133 0.7984; H 0.2284 0.9277 0.7180; H 0.8390 0.3165 0.4780; H 0.9139 0.3012 0.4292; H 0.4326 0.9853 0.5197; H 0.2932 0.5234 0.5321; H 0.3366 0.2743 0.5708; H 0.8258 0.8758 0.4613; H 0.1072 0.3176 0.6395; H 0.5175 0.2370 0.6905"}, "gas": {"Zr(C8H11)2Cl2": {"search": "The learned potential OrbMol-v2 relaxed 24 shaken starts, with any groups turned, and no other isomer tried. DFT relaxed the shape that it has in the crystal's start, and the potential's lowest. The second ended lower, by 2.1 kJ/mol. One ring was then turned halfway to its next atom and it was relaxed again, which gained under 0.3 kJ/mol, if anything.", "ligand_atoms_at_bonding_distance": "Zr has 10 C and 2 Cl", "dipole_D": 4.46, "structure_Å": "Zr -0.150 0.096 0.047; Cl -2.122 -0.603 1.295; Cl -0.712 2.424 -0.399; C 1.476 -2.546 1.722; C 1.917 0.365 -2.795; C 0.620 2.434 2.725; C 2.720 2.285 0.337; C -1.207 -3.257 -0.816; C -3.008 -0.900 -1.970; C 0.754 -0.142 2.409; C 2.248 -0.260 0.686; C 0.657 -1.608 -1.605; C -0.644 0.071 -2.444; C 1.459 -1.053 1.574; C 0.706 -0.338 -2.259; C 1.086 1.187 2.045; C 2.025 1.116 0.965; C -0.700 -1.968 -1.384; C -1.514 -0.912 -1.910; H 0.483 -2.936 1.994; H 1.804 -3.047 0.800; H 2.177 -2.842 2.521; H 2.835 0.066 -2.267; H 2.061 0.119 -3.861; H 1.816 1.458 -2.721; H -0.295 2.249 3.305; H 0.408 3.234 2.001; H 1.393 2.803 3.420; H 2.013 3.088 0.082; H 3.256 1.992 -0.577; H 3.462 2.706 1.037; H -0.403 -3.825 -0.326; H -1.618 -3.891 -1.621; H -2.010 -3.090 -0.083; H -3.453 -1.277 -1.038; H -3.363 -1.538 -2.797; H -3.387 0.118 -2.141; H 0.047 -0.421 3.187; H 2.942 -0.644 -0.060; H 1.519 -2.223 -1.351; H -0.960 1.007 -2.899"}}}, "run_times": ["r²SCAN single point on a molecule, to choose its spin, in VASP (41 atoms): 78 s on 16 vCPUs (Intel Xeon).", "rev-vdW-DF2 relaxation of a crystal and its cell in VASP (82 atoms): 851 s on 16 vCPUs (Intel Xeon).", "single points on a crystal, up to r²SCAN+rVV10, in VASP (82 atoms): 386 s on 16 vCPUs (AMD EPYC).", "single points on a crystal, up to PBE0, in VASP (82 atoms): 3,295 s on 32 vCPUs (AMD EPYC).", "rev-vdW-DF2 single point on a molecule in its crystal's shape, in VASP (41 atoms): 122 s on 16 vCPUs (AMD EPYC).", "a search of a molecule's shapes, with the learned potential OrbMol-v2 (41 atoms): 142 s on 8 vCPUs (Intel Xeon).", "rev-vdW-DF2 relaxation of a molecule in VASP, 3 runs (41 atoms): 745 to 1,407 s each on 16 vCPUs (AMD EPYC).", "single points on a molecule, up to r²SCAN+rVV10, in VASP (41 atoms): 639 s on 16 vCPUs (AMD EPYC).", "single points on a molecule, up to PBE0, in VASP (41 atoms): 294 s on 16 vCPUs (AMD EPYC)."]}